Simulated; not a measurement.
{"formula": "LaMn7O12", "space_group": "C2/m", "property": "effective masses", "method": {"name": "HSE06 without spin–orbit coupling or phonons, as the bare bands' conductivity masses, averaged over each edge's carriers at 300 K", "program": "dft"}, "notes": ["Those differ slightly, which adds to the error of any difference between the runs, and can by itself fail a check.", "HSE06 can hold up moments and open a false gap in a compound that is really a metal, as many with one d electron or a mixed valence are.", "Coordinates of k are in the reciprocal axes of the conventional cell.", "The remaining notes are on the crystal's structure and ground state.", "r²SCAN+U can choose the wrong magnetic order, or give one to a crystal that really has none."], "caution": "Some of these results are doubtful; see the notes after them.", "structure": {"cell": {"a": 10.565, "b": 7.473, "c": 7.477, "beta": 134.61}, "sites": [["La", "2a", 0, 0, 0], ["Mn", "2b", 0, 0.5, 0], ["Mn", "2c", 0, 0, 0.5], ["Mn", "2d", 0, 0.5, 0.5], ["Mn", "4e", 0.25, 0.25, 0], ["Mn", "4f", 0.25, 0.25, 0.5], ["O", "4i", 0.1726, 0, 0.8651], ["O", "4i", 0.1776, 0, 0.4879], ["O", "8j", 0.0081, 0.3096, 0.8327], ["O", "8j", 0.1905, 0.3242, 0.6874]], "relaxed_in": "r²SCAN+U (U = 1.7 eV on Mn)", "starting_structure": "a calculated one from the Materials Project"}, "values": {"electron_mass_mₑ": 0.83, "electron_mass_in_the_lightest_direction_mₑ": 0.51, "electron_mass_in_the_heaviest_direction_mₑ": 1.7, "electron_density_of_states_mass_mₑ": 0.58, "effective_density_of_conduction_states_at_300_K_per_cm3": 1.1e+19, "hole_mass_mₑ": 1.2, "hole_mass_in_the_lightest_direction_mₑ": 0.76, "hole_mass_in_the_heaviest_direction_mₑ": 3.5, "hole_density_of_states_mass_mₑ": 1.4, "effective_density_of_valence_states_at_300_K_per_cm3": 4.4e+19}, "ground_state": {"method": "r²SCAN+U", "program": "dft", "energy_above_hull_meV_per_atom": 7, "magnetic_order": "ferromagnetic", "kind_of_order_is_decided_in_this_method": false}, "notes_on_the_results": {"notes": ["Electrons at 300 K, from the DFT code's levels in HSE06, without spin–orbit coupling, which isn't set up here for magnets. The sums are on a k-mesh of 3,840 points, which is filled where there are carriers. HSE06's levels were found at 153 distinct points, and give a gap of 0.13 eV. The electrons lie in one valley at Γ.", "Over all their valleys, the conductivity mass is 0.51 mₑ along b, 0.92 at 14° from the normal to the ab plane and 1.75 at 14° from a, with a harmonic mean of 0.83. The density-of-states mass is 0.58 mₑ, and so the complexity factor is 0.6, which is that mass over the conductivity mass's harmonic mean in all three directions, both unrounded, to the power 3/2. Among the calculated states within 0.1 eV of the edge, the next band of its spin lies at least 1.68 eV higher at the same wavevector.", "The electrons' edge is of the majority spin. The density-of-states mass is that of one band with both spins which would hold as many carriers. The masses are averaged over any magnetic domains, with the moments held in their order, which a real crystal may have lost at 300 K.", "Holes at 300 K, from the DFT code's levels in HSE06, without spin–orbit coupling, which isn't set up here for magnets. The sums are on a k-mesh of 2,560 points, which is filled where there are carriers. HSE06's levels were found at 328 distinct points, and give a gap of 0.09 eV. The holes lie in two valleys near k = (0.43, 0, −0.63).", "Over all their valleys, the conductivity mass is 0.76 mₑ at 12° from c, 1.15 along b and 3.54 at 12° from the normal to the bc plane, with a harmonic mean of 1.22. The density-of-states mass is 1.45 mₑ, and so the complexity factor is 1.3, which is that mass over the conductivity mass's harmonic mean in all three directions, both unrounded, to the power 3/2. Among the calculated states within 0.1 eV of the edge, the next band of its spin lies at least 0.44 eV lower at the same wavevector.", "The holes' edge is of the majority spin. The density-of-states mass is that of one band with both spins which would hold as many carriers. The masses are averaged over any magnetic domains, with the moments held in their order, which a real crystal may have lost at 300 K.", "The remaining notes are on the crystal's structure and ground state.", "The crystal comes out as a metal with its U, which suits insulators: a U favours moments, and an order of charges or orbitals that would open a gap can be missed."], "on_the_method": {"known_error": "We have no test on magnets or on so narrow a gap, and in our tests on 15 crystals without moments and with gaps over 1 eV, HSE06's electron masses were typically 10% from the measured ones, while holes' are less sure."}}, "run_times": {"this_property": ["HSE06 single point with band energies, 73 runs (20 atoms, 80 k-points, spin-polarised): from 90 s (bands at 10 k-points) to 2.5 min (bands at 8 k-points) on 16 vCPUs (AMD EPYC), summing to 2.5 h.", "PBEsol+U single point, 2 runs (20 atoms, 16 k-points, spin-polarised): 6 s each on 4 vCPUs (AMD EPYC).", "PBEsol+U search for the lowest filling of the orbitals (20 atoms, 16 k-points, spin-polarised, light settings): 55 s on 4 vCPUs (AMD EPYC).", "HSE06 single point with band energies (20 atoms, 80 k-points, bands at 7 k-points, spin-polarised): 7.8 min on 16 vCPUs (AMD EPYC).", "Together these used 42 vCPU-hours."]}}